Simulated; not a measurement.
{"formula": "CaHf(PO4)2", "space_group": "Pnma", "property": "relaxed structure and formation energy", "method": {"name": "r²SCAN", "program": "dft", "known_error": "On oxides and halides in our tests, it missed measured formation enthalpies by 0.07 eV per atom and volumes by 1% on average. Its competing phases and elements may have used any of our builds. Put on one zero, their energies agreed within 0.13 meV per atom in nine of ten, but about one magnetic run in fifty ended in another state."}, "notes": ["A learned potential took the relaxation's first steps, and DFT finished it. No distortion of lower symmetry was looked for, except any that an order of spins or orbitals brings, so the crystal may be unstable against one.", "The values with spin–orbit coupling rest on a further run, with no atom moved. All the others leave it out.", "The hull is built from a list of measured and predicted phases of these elements, in the same method. Most of those were relaxed by a learned potential and then loosely by DFT, which in a few left the potential's cell as it was.", "In our tests the cohesive energies of 22 transition metals missed by 0.4 eV per atom on average, and a compound carries its elements' errors in proportion.", "A label such as P1 counts that element's sites, in the structure's order.", "The formation energy is relative to fcc Ca, hcp Hf, black P (measured enthalpies usually start from red P or else from white P, which lies higher) and O₂ molecules.", "Our list of phases has no other structure of this formula, so none was compared.", "The gap in r²SCAN is typically 20 to 30% too narrow, by our tests."], "structure": {"cell": {"a": 6.218, "b": 6.709, "c": 14.532}, "sites": [["Ca", "4c", 0.0549, 0.25, 0.1482], ["Hf", "4c", 0.1762, 0.25, 0.6092], ["P", "4c", 0.0443, 0.25, 0.3843], ["P", "4c", 0.1324, 0.25, 0.8527], ["O", "4c", 0.1716, 0.25, 0.749], ["O", "4c", 0.1846, 0.25, 0.2982], ["O", "4c", 0.2002, 0.25, 0.4676], ["O", "4c", 0.3436, 0.25, 0.9042], ["O", "8d", 0.0167, 0.5769, 0.119], ["O", "8d", 0.108, 0.5683, 0.6126]], "relaxed_in": "r²SCAN", "before_relaxation": {"source": "a guess, made by putting other elements into another crystal's structure, and relaxing or resizing it with learned potentials", "space_group": "Pnma", "cell": {"a": 6.217, "b": 6.702, "c": 14.565}, "sites": [["Ca", "4c", 0.0552, 0.25, 0.1497], ["Hf", "4c", 0.178, 0.25, 0.6092], ["P", "4c", 0.0442, 0.25, 0.3849], ["P", "4c", 0.1338, 0.25, 0.8522], ["O", "4c", 0.1728, 0.25, 0.7487], ["O", "4c", 0.1846, 0.25, 0.2989], ["O", "4c", 0.2004, 0.25, 0.4678], ["O", "4c", 0.345, 0.25, 0.9038], ["O", "8d", 0.016, 0.5769, 0.1195], ["O", "8d", 0.1082, 0.5682, 0.6122]]}}, "values": {"formation_energy_eV_per_atom": -3.085, "energy_above_hull_meV_per_atom": 0, "cohesive_energy_eV_per_atom": 6.25, "band_gap_eV": 5.85, "gap_is_direct": false, "least_direct_gap_eV": 5.92, "density_g_per_cm3": 4.48, "volume_Å3_per_atom": 12.63, "magnetic_order": "none", "formation_energy_with_spin_orbit_eV_per_atom": -3.083, "band_gap_with_spin_orbit_eV": 5.81, "least_direct_gap_with_spin_orbit_eV": 5.87, "dimensions_of_bonding": 3, "is_polar": false, "nearest_neighbours_Å": {"P–O": 1.51, "Hf–O": 2.03, "Ca–O": 2.25}, "neighbours": {"Ca": "7 O at 2.25 to 2.77 Å", "Hf": "7 O at 2.03 to 2.24 Å [HfO₇ pentagonal bipyramid]", "P1 and P2": "4 O at 1.51 to 1.55 Å", "O1 and O4": "1 P at 1.51 to 1.53 Å and 1 Hf at 2.03 to 2.08 Å (P–O–Hf 145 to 172°)", "O2": "1 P at 1.53 Å and 2 Ca at 2.32 and 2.43 Å", "O3 and O6": "1 P at 1.54 to 1.55 Å, 1 Hf at 2.06 to 2.18 Å (P–O–Hf 137 to 153°) and 1 Ca at 2.48 to 2.77 Å", "O5": "1 P at 1.54 Å, 1 Hf at 2.24 Å and 1 Ca at 2.25 Å"}, "shortest_distances_of_other_pairs_Å": {"Ca–P": 3.08, "Ca–Hf": 3.79}, "lowest_mixture_of_other_formulas": [{"formula": "CaHf4(PO4)6", "space_group": "R-3", "share_of_atoms": 0.729, "formation_energy_eV_per_atom": -3.05, "structure_is_by_analogy": true}, {"formula": "Ca3(PO4)2", "space_group": "R3", "share_of_atoms": 0.271, "formation_energy_eV_per_atom": -3.138, "structure_is_from": "the Materials Project"}], "energy_above_that_mixture_meV_per_atom": -11}, "notes_on_the_results": {"notes": ["Through its 7 O, Ca shares edges with 2 Hf and 2 P, and corners with 2 Ca, 1 Hf and 3 P. Through its 7 O, Hf shares edges with 2 Ca and 1 P, and corners with 1 Ca and 5 P. Through its 4 O, P1 shares edges with 2 Ca, and corners with 1 Ca and 3 Hf. Through its 4 O, P2 shares an edge with 1 Hf, and corners with 2 Ca and 2 Hf.", "The relaxed crystal is itself among the listed phases, one built by analogy with a form of CaZrP₂O₈.", "No moments survive from a start with parallel spins.", "The band gap is indirect, from a point near k = (0.43, 0, 0) to the zone-boundary point k = (0, 0.5, 0.5). The least direct gap lies at a point near k = (0.36, 0, 0). Here k is in the reciprocal axes of the conventional cell."]}, "run_times": {"relaxation_and_ground_state": ["The learned potential PET-MAD, first guess at the structure, which DFT may not use (48 atoms): 28 s on 4 vCPUs (Intel Xeon).", "r²SCAN single point, 2 runs (48 atoms): 31 s (64 k-points) and 39 s (18 k-points, spin-polarised) on 16 vCPUs.", "r²SCAN single point (48 atoms, 12 k-points): 16 s on 4 vCPUs (AMD EPYC).", "r²SCAN relaxation (48 atoms, 18 k-points, 5 steps): 10 s on 16 vCPUs (AMD EPYC).", "r²SCAN single point with band energies, 3 runs (48 atoms, 18 k-points): from 8 s (bands at 7 k-points) to 35 s (bands at 48 k-points) on 16 vCPUs (AMD EPYC), summing to 58 s.", "r²SCAN+SOC single point with band energies (48 atoms, 12 k-points, bands at 14 k-points): 54 s on 16 vCPUs (Intel Xeon).", "Together these used 54 vCPU-minutes."]}}